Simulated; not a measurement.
{"formula": "Sr8InGa2", "space_group": "Imm2", "property": "orbital make-up of the electronic states", "method": {"name": "r²SCAN, with Löwdin's projections of the states", "program": "our DFT code", "known_error": "In our tests on 61 crystals, our DFT code and VASP agreed within 0.05 eV on a centre and 1 point on a share nine times in ten, but another choice of orbitals often changes a share by 10 to 60% of itself, and typically moves a centre by 0.1 eV, or by 0.3 for an early metal's d and 0.7 for a metal's p."}, "notes": ["Our DFT code projects the states on free atoms' orbitals, made orthogonal by Löwdin's method, and our own script averages over energy, so counts and shares are approximate.", "A shell's centre is the mean energy of the middle 80% of its filled states, over all its element's atoms, and its marks are the means around their 10% and 90% points. Its count includes its share of the bonds, so a formally empty shell has one too.", "Energies are from the Fermi level, and states are counted down to −17 eV. A shell may have gaps between its marks, so its centre is a mean and needn't be a level. Weight in a distant band can pull a mark far out, and the centre too.", "Densities of states are of both spins, and are converged to about 5%, except beside narrow peaks and in dips. Those at the Fermi level are averaged over about 0.1 eV, so beside a steep edge they take in its tail.", "The rest of the states lies in shells that aren't named, such as most elements' outer s, or in no orbital, as between the atoms. Most metals' empty p shells aren't projected on, so their neighbours' counts and shares take in part of that weight.", "The empty d shell of Sr is projected on for the shares, and not for the counts.", "The d shell of Sr is wide enough to take in part of the neighbours' states, so its weight at the Fermi level can be too high.", "These states are calculated without spin–orbit coupling, which would split In 5p."], "caution": "The crystal's structure or ground state is in some doubt; see the notes after the results.", "structure": {"cell": {"a": 5.759, "b": 18.882, "c": 7.941}, "sites": [["Sr", "2a", 0, 0, 0], ["Sr", "2b", 0, 0.5, 0.1985], ["Sr", "4d", 0, 0.1561, 0.6319], ["Sr", "4d", 0, 0.2119, 0.0921], ["Sr", "4d", 0, 0.3983, 0.7741], ["In", "2a", 0, 0, 0.4168], ["Ga", "4d", 0, 0.342, 0.3838]], "relaxed_in": "r²SCAN", "starting_structure": "a calculated one from the Alexandria database"}, "values": {"filled_shells": {"In 5s": {"electrons_per_atom": 1.6, "centre_eV": -5.17, "lower_mark_eV": -5.4, "upper_mark_eV": -3.4}, "In 5p": {"electrons_per_atom": 3.9, "centre_eV": -0.99, "lower_mark_eV": -2.1, "upper_mark_eV": -0.4}, "Ga 4s": {"electrons_per_atom": 1.7, "centre_eV": -5.52, "lower_mark_eV": -5.8, "upper_mark_eV": -3.8}, "Ga 4p": {"electrons_per_atom": 3.6, "centre_eV": -0.88, "lower_mark_eV": -2.0, "upper_mark_eV": -0.3}}, "states_at_the_fermi_level_per_eV_per_atom": 0.34, "mean_states_per_eV_per_atom_in_ranges_from_the_fermi_level": {"−1.5 to 0 eV": 0.79, "−0.3 to 0 eV": 0.35, "0 to 0.3 eV": 0.38, "0 to 1.5 eV": 0.83}, "shares_at_the_fermi_level_percent": {"Sr 4d": 70, "Ga 4p": 14, "In 5p": 5, "Ga 4s": 1, "the rest": 11}, "states_at_the_fermi_level_per_eV_per_atom_of_its_element": {"Sr 4d": 0.33, "In 5s": 0.009, "In 5p": 0.17, "Ga 4s": 0.01, "Ga 4p": 0.26}}, "ground_state": {"method": "r²SCAN", "program": "our DFT code", "energy_above_hull_meV_per_atom": 20, "magnetic_order": "ferromagnetic", "kind_of_order_is_decided_in_this_method": false}, "notes_on_the_results": {"notes": ["Within 1.5 eV of the Fermi level the density of states, per eV and atom and averaged over about 0.1 eV, is highest (1.69) at −0.55 eV. It stays above half of that from −0.78 to −0.33 eV. Within 1.5 eV of the Fermi level it is lowest (0.29) at the lower end of that range.", "The remaining notes are on the crystal's structure and ground state.", "DFT often gives a metal weak moments that the real one lacks, so this one's may not be real."]}, "run_times": {"this_property": ["Our DFT code, r²SCAN single point with density of states, 2 runs (11 atoms, 7×7×7 k-mesh, 12×12×12 k-mesh for the density of states, spin-polarised): 6.0 to 6.2 min each on 16 vCPUs (AMD EPYC).", "Of these, the runs added for the analysis of the shells (methods run: r²SCAN) used 1.7 vCPU-hours.", "Of these, the runs added for the analysis of the Fermi level (methods run: r²SCAN) used 96 vCPU-minutes.", "A calculation may also rest on runs that weren't added for it."]}}